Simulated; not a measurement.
{"formula": "LaScO3", "space_group": "Pnma", "property": "point defect", "of": {"defect": "Cl on O's site", "site": ["O", "4c", 0.4679, 0.25, 0.598]}, "method": {"name": "r²SCAN supercell at one k-point, searched from several starting structures in PBEsol, relaxed in VASP, given its energies by single points in our DFT code, corrected for its size, and set against HSE06's band edges", "program": "VASP 6.6.1 for the supercells' structures, with our DFT code for their energies, our DFT code for the band edges and the permittivity, and pydefect 0.10.1 for the correction", "known_error": "Twenty donors' levels were 0.15 eV from measured ones on average, but the seven deeper than 0.1 eV were 0.4 off and the worst 1.4; formation energies were 0.5 eV off for Schottky and Frenkel pairs, nearly all in halides, and a like calculation of neutral oxygen vacancies was 0.8 eV off. All those tests but the oxygen vacancies' had VASP's energies for the supercells, and not our DFT code's. The cells weren't relaxed again in our DFT code, which would usually change the energies only slightly."}, "notes": ["Charges from +1 to −1 were calculated, in a supercell of 80 atoms whose images lie 11.4 Å apart. There, at one mean-value k-point, away from Γ, VASP relaxed nine defect structures with PBEsol, and then, with r²SCAN, the best at each charge that the defect held. A relaxation stops, often at its first step in the second functional, once it is predicted to gain under 4 meV more in the first or 8 meV in the second, and that gain is counted. One that runs out of steps may have up to 50 meV left. The size correction (after Kumagai and Oba) uses a static permittivity of 29 to 31 by axis. Of two sites it is on the one that is lowest at a charge of +1, by 0.03 eV in PBEsol. Its other charges were started only there, and on another site its levels may differ.", "The remaining notes are on the crystal's structure and ground state.", "The gap in r²SCAN is typically 20 to 30% too narrow, by our tests."], "caution": "Some of these results are doubtful; see the notes after them.", "values": {"host_band_gap_eV": 5.85, "stable_charges": [1, 0], "further_charges_may_be_stable": true, "transition_levels": [{"charges": "+1/0", "above_valence_band_eV": null, "below_conduction_band_eV": null}], "formation_energy_with_fermi_level_at_valence_band_top_eV": {"+1": -2.11, "0": null}, "formation_energy_with_fermi_level_in_mid_gap_eV": 0.81, "growth_for_these_energies": {"favours_the_defect": "most", "chemical_potentials_from_elements_at_0_K_eV": {"Cl": -4.18, "O": -6.35}, "in_equilibrium_with": ["elemental La", "solid Sc₂O₃ from the Materials Project", "solid LaOCl from the Materials Project"]}}, "structure": {"cell": {"a": 5.796, "b": 8.097, "c": 5.678}, "sites": [["La", "4c", 0.0438, 0.25, 0.4891], ["Sc", "4a", 0, 0, 0], ["O", "4c", 0.4679, 0.25, 0.598], ["O", "8d", 0.2042, 0.5522, 0.7043]], "relaxed_in": "r²SCAN", "starting_structure": "a measured one from the Crystallography Open Database"}, "ground_state": {"method": "r²SCAN", "program": "our DFT code", "energy_above_hull_meV_per_atom": 0, "magnetic_order": "none"}, "notes_on_the_results": {"notes": ["Aligned by the mean electrostatic potential, HSE06's valence-band top lies 0.70 eV below r²SCAN's, and its conduction-band bottom 0.62 eV above r²SCAN's, whose gap is 4.53 eV with the supercell's settings. Unless it is said below, a deep level stays put while those edges move, so its depth changes by that edge's shift.", "The formation energies and levels are from single points in our DFT code with r²SCAN, at the same k-point, on the structures that VASP relaxed: the perfect cell's and the defect's at a charge of +1. The elements' energies are our DFT code's too, as the chemical potentials are. The structures, the spins, the orbitals that decide which states count, the trapped electron's binding and the band masses are VASP's. So are r²SCAN's own gap and band edges above.", "The level (+1/0) isn't settled: at a charge of 0, the search for a trapped electron found only one that has at most a quarter of its orbital on any one atom, and whose depth this method can't give. Such a carrier can still be a small polaron that one atom shares with its neighbours. By r²SCAN or r²SCAN+rVV10, with the self-interaction taken out, most that we examined had over two thirds of their orbital on seven atoms. It isn't known whether the defect can turn negative.", "At a charge of +1, it has 2 Sc at 2.42 Å and 3 La at 2.68 to 3.21 Å, where O had 2 Sc at 2.11 Å and 3 La at 2.39 to 3.39 Å.", "Much of the conduction-band bottom lies on La, whose 4f levels r²SCAN misplaces, so the defect's levels are less sure than usual. At a charge of −1 the extra electrons spread widely from each of the search's usual starting structures that settled in PBEsol, whose conduction band lies too low. So four distorted starting structures were relaxed again at a k-point where that band lies 0.11 eV higher. None gave a settled structure with those electrons localised in the gap. A DX centre isn't ruled out.", "These further numbers aren't settled. At a charge of 0 the search for a trapped electron found one that is bound by 0.35 eV, but only 21% of it lies on its leading atom. The distortion that traps the electron costs 0.48 eV, so that its light would peak at 5.02 eV.", "These numbers aren't settled, and are only for information. With the Fermi level at the valence-band top, the formation energy came out at 3.71 eV or less at a charge of 0. A bound isn't a run's energy, but that of the next charge with a weakly bound carrier added.", "Cl₂ and O₂ are taken as no richer than at 1000 K and 1 bar, and all else is at 0 K. With the Fermi level less than 2.11 eV above the valence-band top its energy is below zero, so it would form until it had pushed the Fermi level back.", "Only the nearest neighbours are listed, so longer bonds may be left out. HSE06 often makes so wide a gap too narrow, by a few tenths of an eV or, in the widest, by over 2 eV, so levels may lie further from one edge or both than is given, and one just inside the true gap may be missed. The edges' error also passes into the formation energies of charged states, and of those with a shallow or localised carrier."]}, "run_times": {"this_property": ["Our DFT code, r²SCAN single point, 3 runs: from 10 s (20 atoms, 36 k-points) to 63 s (80 atoms, 1 k-point, charged cell) on 4 vCPUs, summing to 2.0 min.", "Our DFT code, HSE06 single point with band energies (20 atoms, 24 k-points, bands at 4 k-points): 71 s on 16 vCPUs (AMD EPYC).", "Our DFT code, r²SCAN single point with band energies (20 atoms, 90 k-points, bands at 4 k-points): 12 s on 4 vCPUs (AMD EPYC).", "Our DFT code, r²SCAN DFPT Γ-point phonons, permittivity and Born charges with their ground state (20 atoms, 36 k-points, further k-points of its own for the field's response): 31 s on 16 vCPUs (AMD EPYC).", "pydefect, finite-size charge corrections, 15 runs: 2 to 5 s each on 4 vCPUs (AMD EPYC), summing to 41 s.", "Its runs, timed or not, include those on the perfect crystal, and any on an element, but not those behind its hull of competing phases."]}}